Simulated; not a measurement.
{"formula": "Sr2Cu4ZnSi3", "space_group": "P-4m2", "property": "optical response and colour of a metal", "method": {"name": "r²SCAN", "program": "dft", "known_error": "In our tests on 21 metals, its reflectance near 633 nm missed the measured one by 4 percentage points in the median, but by 19 to 28 in copper, TiN and AuAl₂, and in an earlier test by 38 in VN."}, "notes": ["The spectrum is that of independent particles, without local fields or spin–orbit coupling. The free electrons' damping isn't calculated, but taken as 0.1 eV. The transitions between bands are smeared by 0.1 eV, and their lifetimes, which would smooth peaks and dips, are left out.", "A reflectance is a flat surface's at normal incidence, and the colour is that of its mirror reflection in daylight. They and ε are means over polarisations. The film is free-standing and has that mean ε, and the sunlight is AM1.5G. The sphere is far smaller than the wavelength, and a value for a range is a mean over photon energy. The dip is the lowest clear local minimum from 390 to 750 nm, and its place is only rough.", "r²SCAN puts the filled d bands of Cu too high, so any transitions from them begin too low, in a true metal by some tenths of an eV.", "The lowest plasmon is taken as the first energy at which ε₁ rises through zero with an ε₂ under 2, or under 5 if that zero is sharp. The strongest peak of energy loss can lie far higher. Over 8 eV ε₁ often grazes zero, so the plasmon can be many eV wide, and another zero could have counted. Its energy hasn't been tested against measurement."], "values": {"unscreened_plasma_energy_of_free_electrons_eV": 4.98, "least_unscreened_plasma_energy_over_polarisations_eV": 4.47, "polarisation_of_plasmon_and_onset": "across c", "lowest_plasmon_eV": 13.86, "interband_onset_eV": null, "reflectance_percent": {"450 nm": 49, "550 nm": 57, "633 nm": 61, "650 nm": 62}, "permittivity_at_633_nm": {"ε1": -6.7, "ε2": 12}, "dip_in_reflectance": {"wavelength_nm": 400, "reflectance_percent": 34}, "interband_ε2": {"0.5 eV": 61, "0.75 eV": 31, "1 eV": 28, "1.25 eV": 21, "1.5 eV": 17, "2 eV": 11, "3 eV": 7.0, "5 eV": 7.0}, "plasmonic_quality_−ε1/ε2_at_633_nm": 0.54, "colour_CIELAB": {"L*": 80, "a*": 0, "b*": 9, "C*": 9}, "sunlight_absorbed_by_an_opaque_piece_percent": 37, "daylight_through_a_10_nm_film_percent": 37, "width_of_hyperbolic_range_eV": 0.0, "absorption_of_a_small_sphere_in_water_um2_per_um3": {"400 to 700 nm": 28, "700 to 1350 nm": 5.8}, "mean_interband_ε2_from_800_to_2500_nm": 28}, "structure": {"cell": {"a": 4.191, "c": 9.945}, "sites": [["Sr", "2g", 0, 0.5, 0.2457], ["Cu", "1a", 0, 0, 0], ["Cu", "1b", 0.5, 0.5, 0], ["Cu", "2g", 0, 0.5, 0.6293], ["Zn", "1c", 0.5, 0.5, 0.5], ["Si", "1d", 0, 0, 0.5], ["Si", "2g", 0, 0.5, 0.8759]], "relaxed_in": "r²SCAN", "starting_structure": "a calculated one from the Alexandria database"}, "ground_state": {"method": "r²SCAN", "program": "dft", "energy_above_hull_meV_per_atom": 55, "magnetic_order": "none"}, "notes_on_the_results": {"notes": ["The free electrons' plasma energy is 4.98 eV (5.2 across c and 4.5 along c). The plasmon is given for light polarised across c, where the crystal conducts best. That polarisation's ε₁ first rises through zero at 3.44 eV, but with an ε₂ of 8.7 that is too damped to count as a plasmon. The lowest zero that is sharp, or has little loss, is the plasmon at 13.86 eV. By axis, the lowest plasmons are: none under 8 eV (a zero at 3.44 eV is too damped) across c and 2.96 eV along c.", "Up to 8 eV, the mean ε₂ of the transitions between bands has a local peak of 9.5 at 4.2 eV. For light polarised across c, the ε₂ of the transitions between bands is already over 1 at 0.3 eV, the lowest energy that is looked at, so no onset is given. A clear window, in which it stays under 1 just above the plasmon, is looked for only where the plasmon lies under 5 eV.", "At 633 nm, by axis, ε is −4.1 + 14i across c and −12 + 8.2i along c. Depending on the polarisation, it reflects 55% across c and 74% along c, a contrast of 19 points.", "Between 0.5 and 5 eV, a small sphere of it in water absorbs with its most prominent peak at 2.79 eV, where its cross-section for each volume is 43 μm² per μm³ and ε is −2.1 + 3.3i for the polarisation that absorbs most. By 5 eV that cross-section has risen further, to 74. The sphere's plasmon needs ε₁ near −3.5 and a small ε₂.", "From 3.60 eV to 4.37 eV, ε₁ is negative for one polarisation and positive for another, and that is the widest of several such stretches. But to count as hyperbolic it has to be larger in size than ε₂ in both, and no such range is 0.05 eV wide. Within that stretch it comes nearest at 4.26 eV, where ε is −1.5 + 9.1i across c and 1.7 + 10i along c."]}, "run_times": {"this_property": ["r²SCAN single point with independent-particle optics (10 atoms, 384 k-points, 192-point k-mesh for the optics, 125 bands, k·p interpolation between the k-points): 85 s on 4 vCPUs (AMD EPYC)."]}}